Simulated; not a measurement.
{"formula": "RbY2CuTe4", "space_group": "Cmcm", "property": "orbital make-up of the electronic states", "method": {"name": "r²SCAN+rVV10, with Löwdin's projections of the states", "program": "our DFT code", "known_error": "In our tests on 61 crystals, our DFT code and VASP agreed within 0.05 eV on a centre and 1 point on a share nine times in ten, but another choice of orbitals often changes a share by 10 to 60% of itself, and typically moves a centre by 0.1 eV, or by 0.3 for an early metal's d and 0.7 for a metal's p."}, "notes": ["Our DFT code projects the states on free atoms' orbitals, made orthogonal by Löwdin's method, and our own script averages over energy, so counts and shares are approximate.", "A shell's centre is the mean energy of the middle 80% of its filled states, over all its element's atoms, and its marks are the means around their 10% and 90% points. Its count includes its share of the bonds, so a formally empty shell has one too.", "Energies are from the valence-band top, and states are counted down to −12 eV, or −17 for Rb 4p, Y 4d, Te 5s and Te 5p. A shell may have gaps between its marks, so its centre is a mean and needn't be a level. Weight in a distant band can pull a mark far out, and the centre too.", "The shares of the highest filled and the lowest empty state are means over any states that are degenerate with them. Those within 0.3 eV can differ, since a flatter band nearby can outweigh that state.", "The rest of the states lies in shells that aren't named, such as most elements' outer s, or in no orbital, as between the atoms. Most metals' empty p shells aren't projected on, so their neighbours' counts and shares take in part of that weight.", "The d shell of Y is wide enough to take in part of the neighbours' states, so its weight in the filled states can be too high.", "These states are calculated without spin–orbit coupling, which would split Rb 4p and Te 5p.", "The remaining notes are on the crystal's structure and ground state.", "r²SCAN+rVV10 puts Cu's and Ag's filled d levels too high, so such a compound's gap is typically 0.6 to 1.1 eV too narrow, and can close.", "With spin–orbit coupling a gap in r²SCAN+rVV10 is usually too narrow, so it needn't be nearer the real one than the gap without."], "structure": {"cell": {"a": 4.378, "b": 15.095, "c": 15.335}, "sites": [["Rb", "4c", 0, 0.1114, 0.25], ["Y", "8f", 0, 0.3652, 0.0641], ["Cu", "4c", 0, 0.8388, 0.25], ["Te", "4a", 0, 0, 0], ["Te", "4c", 0, 0.4327, 0.25], ["Te", "8f", 0, 0.2657, 0.6125]], "relaxed_in": "r²SCAN+rVV10", "starting_structure": "a calculated one from the Alexandria database"}, "values": {"filled_shells": {"Rb 4p": {"electrons_per_atom": 6.0, "centre_eV": -11.28, "lower_mark_eV": -11.7, "upper_mark_eV": -10.7}, "Y 4d": {"electrons_per_atom": 1.9, "centre_eV": null, "lower_mark_eV": null, "upper_mark_eV": -1.2}, "Cu 3d": {"electrons_per_atom": 9.8, "centre_eV": -2.15, "lower_mark_eV": -3.2, "upper_mark_eV": -1.0}, "Te 5s": {"electrons_per_atom": 1.7, "centre_eV": -10.98, "lower_mark_eV": -11.7, "upper_mark_eV": -9.8}, "Te 5p": {"electrons_per_atom": 4.8, "centre_eV": -2.54, "lower_mark_eV": -4.1, "upper_mark_eV": -1.0}}, "shares_within_0.3_eV_of_the_valence_band_top_percent": {"Te 5p": 68, "Cu 3d": 24, "Y 4d": 5, "the rest": 2}, "shares_within_0.3_eV_of_the_conduction_band_bottom_percent": {"Y 4d": 79, "Te 5p": 11, "Te 5s": 1, "Cu 3d": 1, "the rest": 8}, "shares_of_the_highest_filled_state_percent": {"Te 5p": 71, "Cu 3d": 24, "Y 4d": 3, "the rest": 2}, "shares_of_the_lowest_empty_state_percent": {"Y 4d": 79, "Te 5p": 10, "Cu 3d": 2, "Te 5s": 1, "the rest": 8}}, "ground_state": {"method": "r²SCAN+rVV10", "program": "our DFT code", "energy_above_hull_meV_per_atom": 6, "magnetic_order": "none"}, "notes_on_the_results": {"notes": ["Part of Y 4d lies far down, among the s bands, which pull its lower mark down to −9.2 eV, and can pull its centre too, which comes out at −3.07 eV, so neither is given as a value.", "The highest energy at which Rb 4p holds most of the states is −11.10 eV, with no empty range between that and the next filled states."]}, "run_times": {"this_property": ["Our DFT code, r²SCAN+rVV10 single point with density of states (16 atoms, 147 k-points, 676-point k-mesh for the density of states): 2.2 min on 16 vCPUs (Intel Xeon)."]}}